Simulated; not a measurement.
{"material": "amorphous SiO₂/largely crystalline HfO₂ with an oxide layer of 75% Ta and 25% Sr", "family": "dipole layers between amorphous silica and largely crystalline hafnia", "design": {"dopant": "Ta", "codopant": "Sr", "share": 25}, "added_cations_1e14_per_cm2": {"Sr": 1.81, "Ta": 5.44}, "method": "Learned potentials made this structure. NEP89 quenched the two films, and PET-MAD relaxed them, and then, with every mass set to 25 u, melted the middle of the stack at 5000 K, held it at 3200 K for 4.5 ps, cooled it to 1400 K in 9 ps and then to 100 K, and relaxed it. r²SCAN at 500 eV (PAW, Γ point, dipole correction) then relaxed it for up to 12 steps, towards 0.12 eV/Å. Atoms tagged 0 stayed where the potentials put them, and those tagged 2 moved as one body. The undoped stacks' and crystalline oxides' values were calculated beforehand in the DFT code, with the same PAW files. A threshold shift is the vacuum step of a blank, which is the same stack with a layer of HfO₂, less this stack's.", "check_against_measurements": "This method missed its check: for six elements, differences between mean shifts were 0.32 V off, where 0.25 was allowed and predicting no change gives 0.44. That supports a large change's direction, and not its size. The other quantities are unchecked. Measured with Sr alone, in other stacks: the most negative of five caps of unknown dose (Kirsch et al., Applied Physics Letters, 2008), whose shifts were 0.25 to 0.6 V in size (Sivasubramani et al., VLSI Symposium 2007).", "limits": "There is no silicon channel, gate metal or fixed charge, and the layer was put at the interface by hand. The potentials have no explicit long-range electrostatics. PET-MAD's energies favour large dipoles more than r²SCAN's do, so it probably exaggerates differences between layers. The slab's free faces can set its gap. The melt's height is fixed by an assumed volume for each oxide, which the added thickness mostly repeats.", "note": "This is one small glass. Its step scatters from glass to glass by 0.6 to 1.2 V, depending on the layer, so only the mean of many is a prediction. A state's shares are as the DFT code divides it among the atoms, and another division would give other shares.", "zero_of_the_shifts": "The blank only adds HfO₂ to HfO₂, which should shift nothing, yet its vacuum step lies 0.26 ± 0.05 V from that of the stack with no layer, for an unknown cause. So the zero of these shifts is unsure by about that much, and those from the blank were mostly more negative than the measured ones.", "threshold_shift_of_all_cells_V": {"mean": -0.465, "standard_error": 0.065, "cells": 127, "mean_from_the_stack_with_no_layer": -0.205}, "r2SCAN": {"vacuum_step_hafnia_less_silica_eV": -1.377, "slab_gap_eV": 3.93, "highest_filled_state_shares": {"O": 0.94, "Si": 0.04, "Hf": 0.0, "Ta": 0.0, "Sr": 0.02}, "lowest_empty_state_shares": {"O": 0.35, "Si": 0.0, "Hf": 0.12, "Ta": 0.52, "Sr": 0.0}, "threshold_shift_V": 0.206, "largest_force_left_eV_per_angstrom": 0.109, "dopants": {"Sr": {"effective_coordination_number": 5.31, "oxygen_bond_angstrom": 2.545, "share_of_its_oxygens_on_Si": 0.27, "share_of_its_oxygens_on_Hf": 0.27}, "Ta": {"effective_coordination_number": 4.72, "oxygen_bond_angstrom": 1.933, "share_of_its_oxygens_on_Si": 0.08, "share_of_its_oxygens_on_Hf": 0.69}}, "Si_O_Si_bridges": 46, "oxygens_on_one_Si": 4, "O_O_bonds": 0}, "structure_from_the_learned_potentials": {"cell_angstrom": [10.5, 10.5, 29.0], "elements": "O O O O O Si Si O O O O O O O Si O O Si O O O Si Si Si Si O O Si O O O Si O Si O O O O O O O Si O O O Si O Si O O Si Si O O Si O Si O O Si Si O O O Si O Si O O Si O Si Hf Hf Hf Hf Hf O O O O Hf O O Hf O Hf Hf Hf O O O O Hf O Hf O O O O O O O O O O O O O O O Hf Hf O Hf O Hf O O O Hf O Hf O O O O Hf O Hf O Hf Hf Hf O O O O O O O O O Hf O O O O O Ta O Ta O O Sr Sr O O O Ta Ta O Ta O O O Ta O O", "tags": "1110111100111110000111101000101100000110110110000100000100101100011000012121212121222121221112221112222122112112122122121111221111112122122122111111111111111111111111111", "positions_angstrom": [[1.918, 6.856, 12.368], [2.575, 7.711, 10.101], [1.998, 4.558, 9.857], [6.349, 4.383, 5.489], [7.026, 8.949, 9.064], [3.295, 7.455, 11.515], [1.626, 3.731, 11.233], [4.742, 6.726, 11.329], [3.03, 7.819, 5.841], [0.044, 4.913, 8.22], [10.326, 0.214, 9.828], [7.992, 2.864, 11.842], [8.437, 9.858, 11.38], [6.806, 4.943, 10.953], [1.597, 8.496, 12.869], [4.617, 9.996, 6.01], [5.6, 1.878, 5.495], [1.66, 4.864, 8.276], [2.139, 3.711, 7.244], [2.567, 4.274, 12.498], [7.328, 7.493, 11.186], [7.481, 3.529, 10.476], [2.496, 9.01, 9.138], [7.954, 4.515, 5.753], [6.23, 6.414, 10.641], [3.749, 8.804, 8.19], [10.024, 2.492, 7.175], [2.183, 3.877, 5.623], [6.299, 2.71, 9.794], [4.959, 3.397, 7.569], [0.504, 9.366, 12.051], [9.486, 2.872, 12.485], [3.728, 3.622, 5.193], [8.817, 10.15, 5.889], [9.662, 0.844, 5.158], [1.021, 2.878, 5.027], [1.15, 9.013, 8.188], [4.134, 1.136, 11.899], [6.212, 6.512, 9.02], [2.187, 6.271, 7.681], [0.07, 3.822, 11.713], [3.177, 1.224, 10.665], [5.723, 0.973, 7.968], [9.452, 8.348, 9.549], [2.61, 10.334, 10.022], [6.803, 7.678, 8.04], [1.872, 5.429, 5.214], [10.202, 9.527, 8.672], [5.679, 7.827, 6.871], [3.159, 8.837, 12.417], [5.149, 3.364, 5.941], [10.038, 2.383, 5.547], [9.385, 9.998, 7.391], [8.171, 4.303, 7.369], [5.798, 0.552, 6.386], [3.794, 2.04, 9.401], [9.48, 3.697, 8.117], [8.848, 3.365, 5.007], [9.947, 1.272, 12.399], [4.233, 8.568, 6.676], [8.043, 8.677, 10.331], [8.84, 3.407, 9.566], [7.244, 10.468, 6.006], [8.555, 5.945, 5.237], [9.135, 7.288, 5.956], [1.87, 2.154, 11.039], [5.196, 2.292, 8.713], [8.223, 7.359, 7.315], [0.26, 7.228, 6.134], [1.817, 6.752, 6.169], [8.934, 8.699, 5.155], [9.969, 10.471, 11.415], [1.0, 1.18, 23.557], [5.08, 4.744, 19.826], [3.594, 2.931, 22.472], [0.422, 8.119, 19.952], [8.842, 6.43, 22.448], [2.445, 8.135, 19.191], [2.478, 4.679, 22.176], [8.221, 6.344, 14.451], [7.723, 4.681, 22.164], [9.186, 4.872, 15.424], [4.965, 2.935, 23.945], [7.407, 9.925, 23.982], [6.259, 1.179, 23.568], [6.218, 6.662, 19.814], [3.595, 6.432, 22.469], [8.183, 2.959, 18.408], [8.84, 9.93, 22.448], [2.151, 2.928, 23.993], [6.068, 7.939, 15.556], [6.856, 1.507, 19.115], [1.173, 6.202, 19.793], [6.259, 4.68, 23.565], [10.209, 2.93, 23.924], [1.004, 4.678, 23.559], [6.271, 9.615, 19.711], [4.116, 4.858, 18.152], [1.582, 1.373, 18.162], [5.004, 1.187, 21.986], [5.005, 8.181, 21.985], [7.408, 6.431, 23.979], [2.15, 6.431, 23.985], [7.921, 8.236, 17.988], [7.724, 8.18, 22.161], [10.251, 1.184, 21.967], [9.147, 2.846, 20.289], [4.292, 2.877, 20.254], [10.252, 8.184, 21.969], [0.466, 5.398, 14.455], [1.522, 4.311, 17.978], [6.261, 8.178, 23.563], [7.89, 6.215, 18.81], [7.407, 2.932, 23.982], [1.003, 8.182, 23.556], [3.785, 6.332, 20.338], [3.592, 9.934, 22.468], [4.963, 9.934, 23.94], [6.871, 4.328, 19.086], [2.149, 9.931, 23.989], [3.949, 8.038, 15.854], [9.198, 6.701, 20.27], [5.108, 1.067, 19.898], [9.018, 9.94, 20.227], [10.21, 6.432, 23.923], [4.964, 6.432, 23.945], [9.97, 6.617, 16.452], [4.755, 8.098, 19.768], [1.159, 10.072, 20.105], [2.641, 6.149, 18.311], [3.644, 6.651, 14.421], [0.239, 4.438, 19.898], [8.841, 2.931, 22.449], [2.497, 10.07, 18.459], [2.476, 1.183, 22.174], [10.252, 4.679, 21.971], [1.215, 2.811, 20.273], [2.479, 8.184, 22.175], [5.002, 4.685, 21.986], [3.823, 9.965, 20.34], [10.208, 9.936, 23.922], [7.723, 1.18, 22.17], [2.096, 6.834, 16.497], [0.084, 1.237, 19.84], [6.131, 1.74, 15.003], [2.284, 9.31, 16.623], [9.342, 4.684, 18.499], [3.614, 1.879, 16.147], [1.229, 8.442, 14.406], [7.804, 10.06, 18.675], [0.131, 8.724, 18.046], [7.826, 7.556, 15.846], [7.589, 5.917, 16.828], [2.765, 4.088, 15.299], [4.27, 2.543, 13.667], [8.768, 1.206, 15.379], [4.349, 0.455, 18.103], [8.349, 3.304, 16.476], [4.418, 7.677, 17.788], [5.212, 0.72, 16.211], [2.245, 5.392, 14.101], [9.201, 1.058, 18.2], [2.019, 2.821, 16.819], [9.248, 3.342, 13.993], [4.475, 9.897, 15.201], [9.265, 8.972, 15.606], [0.501, 8.171, 16.252], [0.586, 2.424, 15.863], [6.921, 0.035, 16.952]]}, "structure_after_r2SCAN": {"cell_angstrom": [10.5, 10.5, 29.0], "elements": "O O O O O Si Si O O O O O O O Si O O Si O O O Si Si Si Si O O Si O O O Si O Si O O O O O O O Si O O O Si O Si O O Si Si O O Si O Si O O Si Si O O O Si O Si O O Si O Si Hf Hf Hf Hf Hf O O O O Hf O O Hf O Hf Hf Hf O O O O Hf O Hf O O O O O O O O O O O O O O O Hf Hf O Hf O Hf O O O Hf O Hf O O O O Hf O Hf O Hf Hf Hf O O O O O O O O O Hf O O O O O Ta O Ta O O Sr Sr O O O Ta Ta O Ta O O O Ta O O", "tags": "1110111100111110000111101000101100000110110110000100000100101100011000012121212121222121221112221112222122112112122122121111221111112122122122111111111111111111111111111", "positions_angstrom": [[1.995, 6.689, 12.307], [2.585, 7.631, 10.048], [2.013, 4.516, 9.841], [6.349, 4.383, 5.489], [7.02, 8.931, 9.082], [3.33, 7.312, 11.441], [1.669, 3.645, 11.199], [4.768, 6.589, 11.235], [3.03, 7.819, 5.841], [0.044, 4.913, 8.22], [10.346, 0.173, 9.845], [8.048, 2.782, 11.838], [8.486, 9.76, 11.409], [6.879, 4.885, 10.944], [1.681, 8.313, 12.806], [4.617, 9.996, 6.01], [5.6, 1.878, 5.495], [1.66, 4.864, 8.276], [2.139, 3.711, 7.244], [2.679, 4.125, 12.417], [7.346, 7.428, 11.162], [7.526, 3.465, 10.476], [2.494, 8.967, 9.141], [7.954, 4.515, 5.753], [6.273, 6.337, 10.6], [3.749, 8.804, 8.19], [10.024, 2.492, 7.175], [2.183, 3.877, 5.623], [6.308, 2.684, 9.806], [4.959, 3.397, 7.569], [0.551, 9.227, 12.066], [9.564, 2.745, 12.45], [3.728, 3.622, 5.193], [8.817, 10.15, 5.889], [9.662, 0.844, 5.158], [1.021, 2.878, 5.027], [1.15, 9.013, 8.188], [4.15, 1.11, 11.893], [6.262, 6.464, 8.984], [2.187, 6.271, 7.681], [0.112, 3.734, 11.688], [3.188, 1.173, 10.66], [5.723, 0.973, 7.968], [9.459, 8.323, 9.526], [2.632, 10.268, 10.05], [6.803, 7.678, 8.04], [1.872, 5.429, 5.214], [10.202, 9.527, 8.672], [5.679, 7.827, 6.871], [3.224, 8.693, 12.344], [5.149, 3.364, 5.941], [10.038, 2.383, 5.547], [9.385, 9.998, 7.391], [8.171, 4.303, 7.369], [5.798, 0.552, 6.386], [3.802, 2.005, 9.4], [9.48, 3.697, 8.117], [8.848, 3.365, 5.007], [10.016, 1.144, 12.386], [4.233, 8.568, 6.676], [8.057, 8.623, 10.329], [8.863, 3.346, 9.554], [7.244, 10.468, 6.006], [8.555, 5.945, 5.237], [9.135, 7.288, 5.956], [1.852, 2.068, 10.964], [5.198, 2.286, 8.716], [8.223, 7.359, 7.315], [0.26, 7.228, 6.134], [1.817, 6.752, 6.169], [8.934, 8.699, 5.155], [10.029, 10.341, 11.416], [1.496, 0.669, 23.382], [5.528, 4.246, 19.65], [4.09, 2.419, 22.297], [0.893, 7.648, 19.792], [9.339, 5.919, 22.274], [2.836, 7.658, 19.009], [2.974, 4.167, 22.002], [8.669, 5.941, 14.404], [8.219, 4.17, 21.989], [9.501, 4.438, 15.524], [5.461, 2.423, 23.771], [7.903, 9.413, 23.807], [6.755, 0.667, 23.393], [6.685, 6.163, 19.645], [4.091, 5.92, 22.294], [8.595, 2.431, 18.276], [9.337, 9.418, 22.273], [2.648, 2.416, 23.818], [6.447, 7.481, 15.422], [7.325, 0.985, 19.012], [1.636, 5.711, 19.603], [6.756, 4.168, 23.391], [10.705, 2.418, 23.749], [1.5, 4.166, 23.384], [6.721, 9.129, 19.544], [4.583, 4.388, 17.969], [2.013, 0.896, 17.953], [5.5, 0.675, 21.812], [5.501, 7.669, 21.81], [7.904, 5.919, 23.805], [2.646, 5.919, 23.811], [8.308, 7.739, 17.862], [8.22, 7.668, 21.986], [10.748, 0.672, 21.792], [9.622, 2.377, 20.119], [4.757, 2.376, 20.081], [10.748, 7.673, 21.794], [0.75, 5.007, 14.523], [1.99, 3.836, 17.812], [6.757, 7.666, 23.389], [8.353, 5.704, 18.65], [7.904, 2.42, 23.807], [1.5, 7.67, 23.382], [4.243, 5.845, 20.154], [4.089, 9.422, 22.294], [5.46, 9.422, 23.766], [7.347, 3.84, 18.983], [2.645, 9.419, 23.815], [4.361, 7.614, 15.687], [9.692, 6.128, 20.096], [5.553, 0.56, 19.724], [9.469, 9.433, 20.067], [10.706, 5.92, 23.748], [5.46, 5.92, 23.77], [10.294, 6.26, 16.53], [5.253, 7.595, 19.594], [1.642, 9.611, 19.983], [3.1, 5.688, 18.126], [3.976, 6.36, 14.187], [0.673, 3.965, 19.69], [9.337, 2.42, 22.274], [2.943, 9.602, 18.312], [2.972, 0.671, 21.999], [10.748, 4.167, 21.796], [1.663, 2.34, 20.069], [2.975, 7.672, 22.001], [5.498, 4.173, 21.811], [4.284, 9.454, 20.153], [10.704, 9.424, 23.748], [8.219, 0.668, 21.996], [2.466, 6.353, 16.282], [0.551, 0.752, 19.668], [6.553, 1.243, 14.769], [2.704, 8.819, 16.494], [9.813, 4.146, 18.197], [4.059, 1.504, 15.946], [1.411, 8.191, 14.35], [8.26, 9.582, 18.505], [0.542, 8.421, 17.943], [8.211, 7.14, 15.752], [7.932, 5.425, 16.695], [3.145, 3.725, 15.146], [4.834, 2.462, 13.575], [9.158, 0.781, 15.167], [4.777, 0.021, 17.916], [8.568, 2.761, 16.367], [4.811, 7.187, 17.637], [5.618, 0.283, 16.005], [2.508, 5.11, 14.102], [9.646, 0.564, 18.042], [2.423, 2.374, 16.633], [9.406, 3.084, 13.988], [4.865, 9.448, 15.034], [9.604, 8.567, 15.55], [0.85, 7.772, 16.185], [0.934, 2.063, 15.72], [7.309, -0.417, 16.807]]}, "run_times": ["melt and quench of 2 cells with the learned potential PET-MAD, 64 runs (169 atoms): 2,132 to 3,980 s each on 4 vCPUs (AMD EPYC, Intel Xeon).", "r²SCAN relaxation, 128 runs (169 atoms): 130 to 752 s each on 16 vCPUs (AMD EPYC, Intel Xeon).", "HSE06 single point, 4 runs (169 atoms): 419 to 652 s each on 16 vCPUs (AMD EPYC)."]}